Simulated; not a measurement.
{"formula": "Rb4Nb2Si8O23", "space_group": "P-1", "property": "electronic permittivity and Born charges", "method": {"name": "HSE06 perturbation theory, with the ions held, on the structure from r²SCAN", "program": "dft", "known_error": "In our tests of HSE06 on 19 crystals without moments, the electronic permittivity was typically 2% from the measured one, and at worst 35% too low."}, "notes": ["The indices and the reflectance, at normal incidence, hold well below the gap and above the vibrations, and the polarisability is by Clausius and Mossotti's relation. A single permittivity is a mean over directions, and the single index and the reflectance follow from the mean electronic permittivity. The principal indices are listed lowest first, and the birefringence is their spread.", "Tensors have x along a and y in the plane of a and b, and a Born tensor is that of the atom at its site's listed position, with a row for each direction of the field. An element's sites are numbered in the structure's order.", "The structure's stability wasn't tested in HSE06.", "The remaining notes are on the crystal's structure and ground state.", "In a wide-gap oxide of Ti, V, Nb, Ta, Mo or W, the gap in r²SCAN is typically 0 to 15% below the measured edge of absorption, by our tests."], "structure": {"cell": {"a": 6.919, "b": 7.794, "c": 11.037, "alpha": 76.36, "beta": 89.03, "gamma": 71.54}, "sites": [["Rb", "2i", 0.291, 0.2792, 0.4934], ["Rb", "2i", 0.3147, 0.2225, 0.1475], ["Nb", "2i", 0.2152, 0.7559, 0.6808], ["Si", "2i", 0.0534, 0.3635, 0.7854], ["Si", "2i", 0.1562, 0.7969, 0.9971], ["Si", "2i", 0.1667, 0.8323, 0.368], ["Si", "2i", 0.4995, 0.302, 0.8046], ["O", "1a", 0, 0, 0], ["O", "2i", 0.0243, 0.5712, 0.7124], ["O", "2i", 0.0221, 0.7498, 0.2996], ["O", "2i", 0.0568, 0.0493, 0.3626], ["O", "2i", 0.0711, 0.6412, 0.0869], ["O", "2i", 0.1751, 0.7657, 0.8605], ["O", "2i", 0.2275, 0.7066, 0.5082], ["O", "2i", 0.293, 0.2455, 0.829], ["O", "2i", 0.3734, 0.8975, 0.6484], ["O", "2i", 0.3792, 0.7735, 0.0578], ["O", "2i", 0.3711, 0.821, 0.2881], ["O", "2i", 0.4567, 0.5191, 0.7451]], "relaxed_in": "r²SCAN", "starting_structure": "a measured one from the Crystallography Open Database"}, "values": {"electronic_permittivity": 2.61, "refractive_index": 1.61, "principal_refractive_indices": [1.602, 1.616, 1.624], "birefringence": 0.022, "reflectance_below_the_gap": 0.055, "electronic_polarisability_Å3_per_formula_unit": 45.6, "electronic_permittivity_tensor": [[2.59, -0.02, -0.01], [-0.02, 2.6, -0.02], [-0.01, -0.02, 2.63]], "born_charges_e": [{"site": "Rb1", "mean": 1.27, "tensor": [[1.38, 0.02, -0.05], [0.02, 1.22, -0.05], [0, -0.01, 1.22]]}, {"site": "Rb2", "mean": 1.27, "tensor": [[1.4, -0.04, 0.02], [-0.01, 1.19, 0.01], [-0.02, -0.01, 1.22]]}, {"site": "Nb", "mean": 5.42, "tensor": [[5.05, -0.1, 0.1], [-0.47, 5.36, -0.22], [-0.07, 0.13, 5.83]]}, {"site": "Si1", "mean": 3.29, "tensor": [[3.46, 0.44, -0.18], [0.55, 3.28, -0.15], [-0.16, 0.13, 3.14]]}, {"site": "Si2", "mean": 3.59, "tensor": [[3.15, -0.08, -0.1], [-0.33, 3.34, 0.19], [0.15, 0.2, 4.28]]}, {"site": "Si3", "mean": 3.54, "tensor": [[3.18, -0.53, 0.02], [-0.14, 3.64, 0.62], [0.08, -0.33, 3.81]]}, {"site": "Si4", "mean": 3.41, "tensor": [[3.4, -0.65, 0.23], [-0.19, 3.61, -0.22], [0.1, -0.16, 3.23]]}, {"site": "O1", "mean": -1.92, "tensor": [[-1.3, 0.63, 0.04], [0.73, -3.06, -0.04], [0.01, -0.1, -1.41]]}, {"site": "O2", "mean": -1.89, "tensor": [[-2.05, -0.68, 0.23], [-0.76, -2.21, 0.44], [0.25, 0.39, -1.4]]}, {"site": "O3", "mean": -1.89, "tensor": [[-1.94, -0.75, -0.54], [-0.84, -1.97, -0.74], [-0.6, -0.62, -1.76]]}, {"site": "O4", "mean": -2.02, "tensor": [[-1.84, 1.1, -0.24], [1.08, -2.85, 0.28], [-0.36, 0.51, -1.36]]}, {"site": "O5", "mean": -1.82, "tensor": [[-1.75, -0.26, 0.8], [-0.23, -1.38, 0.25], [0.76, 0.24, -2.32]]}, {"site": "O6", "mean": -2.1, "tensor": [[-1.1, 0.13, 0.24], [0.16, -1.37, -0.83], [0.21, -0.9, -3.83]]}, {"site": "O7", "mean": -2.01, "tensor": [[-1.1, 0.1, -0.29], [0.06, -1.45, -0.39], [-0.14, -0.28, -3.48]]}, {"site": "O8", "mean": -1.7, "tensor": [[-2.6, 0.17, -0.08], [0.06, -1.34, 0.19], [-0.04, 0.15, -1.17]]}, {"site": "O9", "mean": -1.68, "tensor": [[-2.37, -0.76, 0.29], [-0.77, -1.52, 0.26], [0.33, 0.21, -1.16]]}, {"site": "O10", "mean": -1.84, "tensor": [[-2.08, 0.17, -0.76], [0.2, -1.15, 0.18], [-0.84, 0.08, -2.29]]}, {"site": "O11", "mean": -1.9, "tensor": [[-2.02, 0.62, 0.64], [0.59, -1.86, -0.63], [0.58, -0.39, -1.81]]}, {"site": "O12", "mean": -1.99, "tensor": [[-1.52, 0.77, -0.34], [0.67, -3.01, 0.84], [-0.24, 0.7, -1.43]]}]}, "ground_state": {"method": "r²SCAN", "program": "dft", "energy_above_hull_meV_per_atom": 0, "magnetic_order": "none"}, "run_times": {"this_property": ["HSE06 single point (37 atoms, 6 k-points): 13 s on 16 vCPUs (AMD EPYC).", "HSE06 DFPT permittivity and Born charges with their ground state (37 atoms, 6 k-points, further k-points of its own for the field's response): 95 s on 16 vCPUs (AMD EPYC).", "Together these used 29 vCPU-minutes."]}}